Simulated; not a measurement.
{"material": "Ni₃B on Si(111)", "family": "metallic compounds on silicon and germanium", "design": {"semiconductor": "Si", "face": "(111)", "contact": "Ni3B"}, "name": "Ni₃B on Si(111)", "semiconductor": "Si", "semiconductor_face": "(111)", "contact": "Ni3B", "contact_structure": "relaxed from COD 8102955", "contact_space_group": "Pnma", "spin": "none, so any magnetic order is left out", "terminating_element": null, "segregated_element": null, "method": "Periodic cells of alternating semiconductor and contact, each with two interfaces and its own orientation of the contact, which takes the strain. The learned potential PET-MAD chose each cell's endings and arrangement. Our DFT code then relaxed all but the semiconductor's middle in r²SCAN (PAW, 480 eV). A barrier joins r²SCAN's Fermi level to the bulk's HSE06 band edges through the electrostatic potential in that middle, with spin–orbit coupling in the valence edge. It and the interface energy are means of the cell's two interfaces. The interface energy is against the bulk semiconductor and the strained contact, whose strain energy is the learned potential's, at the chemical potentials given, which are in the middle of any range that is left free, and against the pure element for any added atoms. That with no reservoir has each cell at the potentials that favour it least, of those that the two crystals allow. A relaxation has settled once its forces are under 0.12 eV/Å and the next step promises under 0.03 eV, or once they are under 0.35 eV/Å and two steps have gained under 0.03 eV.", "check_against_measurements": {"summary": "This method failed its comparison with measurements on such contacts. Against published barriers of 12 compound contacts on Si and Ge, half of them sputtered nitrides and most with one reading, it was 0.30 eV off (root mean square). The difference between two contacts was 0.36 eV off, which is worse than the 0.26 eV of predicting none, and had the right sign in only 7 of 18 pairs that differ by 0.2 eV or more. Three of the nitrides, including the worst miss, had an amorphous layer at the interface, which the calculation lacks, but it fails without them too. SiGe and interface energies are unchecked. So these values are this method's, and aren't known to be a real contact's.", "properties": {}}, "notes": ["every interface is clean and at 0 K; the search lets the outer 3 to 4 Å of each crystal mix, which for a reactive metal can take up most or all of the contact, as that may be only 11 Å thick", "the search is short and can miss the lowest arrangement, and the barriers have no image lowering or band bending", "the k-mesh is shifted to leave out the zone's centre, so states at a band's very edge aren't sampled; a negative barrier means that the Fermi level lies in the band, and its size is rough", "VASP supplied the band edges' small steps from the k-mesh to the true extrema, and the spin–orbit shift"], "caution": "Some of these results are doubtful; see the notes after them.", "electron_barrier_eV": 0.65, "hole_barrier_eV": 0.47, "hse06_band_gap_eV": 1.12, "interface_energy_J_per_m2": -0.09, "interface_energy_with_no_reservoir_J_per_m2": 0.18, "values_are": "means over the cells", "cells_without_a_result": 0, "barrier_standard_error_eV": 0.1, "barrier_standard_error_is": "from the 0.14 eV by which such a contact's cells usually scatter", "chemical_potentials_against_the_elements_eV": {"Si": 0.0, "Ni": -0.16, "B": -0.48}, "cells": [{"contact_face": "(010)", "contact_strains_percent": [1.5, -1.0], "area_angstrom2": 89.7, "formula": "B32Ni116Si112", "electron_barrier_eV": 0.63, "hole_barrier_eV": 0.49, "interface_energy_J_per_m2": -0.11, "rough_electron_barriers_at_the_semiconductors_upper_and_lower_faces_from_the_field_in_its_middle_eV": [0.72, 0.54], "depth_of_the_deepest_atom_whose_bonding_differs_from_the_bulks_angstrom": 3.9, "k_mesh": [4, 4, 1], "largest_force_eV_per_angstrom": 0.048, "relaxation_settled": true, "thickest_mixed_layer_angstrom": 3.1, "contact_atoms": 148, "contact_atoms_over_3.6_angstrom_from_the_semiconductors": 82, "structure_from_the_learned_potential": {"lattice_angstrom": [[-1.923, 9.993, 0.0], [-7.693, -6.662, 0.0], [2.079, 5.133, 39.077]], "species": ["Ni", "Ni", "Ni", "Ni", "Ni", "Ni", "Ni", "Ni", "B", "B", "B", "B", "B", "B", "Ni", "B", "Ni", "Ni", "Ni", "Ni", "Ni", "B", "Ni", "Ni", "Ni", "Ni", "Ni", "Ni", "Ni", "Ni", "Ni", "Ni", "Si", "Si", "Ni", "Ni", "Ni", "Ni", "Ni", "Ni", "Si", "Si", "Si", "Si", "Ni", "Si", "Ni", "Si", "Ni", "Si", "Si", "Si", "Si", "Si", "Si", "Ni", "Si", "Si", "Si", "Si", "Si", "Si", "Si", "Si", "Si", "Si", "Si", "Si", "Si", "Si", "Si", "Si", "Si", "Si", "Si", "Si", "Si", "Si", "Si", "Si", "Si", "Si", "Si", "Si", "Si", "Si", "Si", "Si", "Si", "Si", "Si", "Si", "Si", "Si", "Si", "Si", "Si", "Si", "Si", "Si", "Si", "Si", "Si", "Si", "Si", "Si", "Si", "Si", "Si", "Si", "Si", "Si", "Si", "Si", "Si", "Si", "Si", "Si", "Si", "Si", "Si", "Si", "Si", "Si", "Si", "Si", "Si", "Si", "Si", "Si", "Si", "Si", "Si", "Si", "Si", "Si", "Si", "Si", "Si", "Si", "Ni", "Si", "Ni", "Si", "Si", "Ni", "Si", "Si", "Ni", "Si", "Si", "Si", "Si", "Si", "Si", "Si", "Ni", "Ni", "Ni", "Ni", "Ni", "Ni", "Si", "Si", "Ni", "Ni", "Ni", "Ni", "Ni", "Ni", "Ni", "Ni", "Ni", "Ni", "Ni", "Ni", "Ni", "Ni", "B", "Ni", "Ni", "B", "B", "B", "B", "B", "B", "B", "Ni", "Ni", "Ni", "Ni", "Ni", "Ni", "Ni", "Ni", "Ni", "Ni", "Ni", "Ni", "Ni", "Ni", "Ni", "Ni", "Ni", "Ni", "Ni", "Ni", "Ni", "Ni", "Ni", "Ni", "B", "B", "B", "B", "B", "B", "B", "B", "Ni", "Ni", "Ni", "Ni", "Ni", "Ni", "Ni", "Ni", "Ni", "Ni", "Ni", "Ni", "Ni", "Ni", "Ni", "Ni", "Ni", "Ni", "Ni", "Ni", "Ni", "Ni", "Ni", "Ni", "B", "B", "B", "B", "B", "B", "B", "B", "Ni", "Ni", "Ni", "Ni", "Ni", "Ni", "Ni", "Ni"], "cartesian_positions_angstrom": [[-1.583, -0.626, -15.956], [-5.865, -1.498, -15.958], [-7.173, 0.89, -15.952], [-2.526, 4.326, -15.93], [-6.88, 3.532, -15.916], [-2.851, 1.666, -15.907], [-3.812, 6.66, -15.916], [-6.227, -4.225, -15.875], [-7.267, -0.697, -14.86], [-2.775, 7.929, -14.828], [-5.204, -2.944, -14.811], [-6.123, 2.098, -14.776], [-3.97, 5.1, -14.737], [-1.799, 2.907, -14.719], [-7.802, -2.659, -14.716], [-2.985, 0.046, -14.673], [-1.55, 6.392, -14.688], [-3.49, -1.878, -14.673], [-8.756, 2.303, -14.654], [-0.597, 1.322, -14.615], [-4.937, 0.505, -14.602], [-8.236, 4.258, -14.56], [-4.47, 3.179, -14.555], [-5.897, 5.499, -14.508], [-1.461, -0.76, -13.522], [-2.519, 4.452, -13.512], [-2.854, 1.655, -13.506], [-5.887, -1.537, -13.501], [-6.73, 3.462, -13.454], [-7.097, 0.827, -13.417], [-3.766, 6.712, -13.374], [-6.175, -4.092, -13.326], [-8.192, -1.273, -12.936], [-4.151, -3.008, -12.658], [-9.062, 3.642, -12.66], [-3.715, -0.622, -12.569], [-0.954, 2.941, -12.564], [-4.672, 4.484, -12.362], [-5.187, 1.973, -12.053], [-1.526, 7.59, -11.975], [-5.805, -0.202, -11.684], [-3.134, 2.891, -11.641], [-7.437, 2.354, -11.625], [-2.773, 5.745, -11.56], [-1.666, 0.783, -11.51], [-1.946, -1.62, -11.445], [-6.909, -2.288, -11.348], [-7.19, -4.7, -11.225], [-4.811, 6.414, -10.738], [-3.749, 0.618, -10.648], [-5.872, 3.961, -10.546], [-1.926, 9.53, -10.53], [-7.986, -0.368, -10.502], [-1.199, 3.823, -10.399], [-5.204, -3.804, -10.37], [-3.406, 4.427, -9.872], [-3.95, 6.646, -8.519], [-3.872, 0.059, -8.326], [-5.758, 3.368, -8.255], [-9.585, 3.26, -8.22], [-7.759, 0.005, -8.2], [-1.892, 3.344, -8.196], [-5.727, -3.327, -8.14], [-5.796, 1.133, -7.501], [-3.82, -2.184, -7.48], [-2.038, 7.7, -7.485], [-1.917, 1.09, -7.492], [-3.876, 4.508, -7.454], [-7.688, 4.431, -7.429], [-7.67, -2.206, -7.424], [-7.693, -2.221, -5.104], [-1.923, 7.773, -5.104], [-5.77, 1.11, -5.104], [-7.693, 4.442, -5.104], [-1.923, 1.11, -5.104], [-3.846, 4.442, -5.104], [-3.846, -2.221, -5.104], [-5.77, -1.11, -4.318], [-7.693, 2.221, -4.318], [-3.846, 2.221, -4.318], [-5.77, 5.552, -4.318], [-7.693, -4.442, -4.318], [-1.923, 5.552, -4.318], [-1.923, -1.11, -4.318], [-5.77, -1.11, -1.963], [-7.693, 2.221, -1.963], [-3.846, 2.221, -1.963], [-5.77, 5.552, -1.963], [-7.693, -4.442, -1.963], [-1.923, 5.552, -1.963], [-1.923, -1.11, -1.963], [-3.846, 0.0, -1.178], [-5.77, 3.331, -1.178], [-1.923, 3.331, -1.178], [-3.846, 6.662, -1.178], [-5.77, -3.331, -1.178], [-7.693, 0.0, -1.178], [-1.923, 9.993, -1.178], [-3.846, 0.0, 1.178], [-5.77, 3.331, 1.178], [-1.923, 3.331, 1.178], [-3.846, 6.662, 1.178], [-5.77, -3.331, 1.178], [-7.693, 0.0, 1.178], [-1.923, 9.993, 1.178], [-1.923, 1.11, 1.963], [-3.846, 4.442, 1.963], [-7.693, -2.221, 1.963], [-1.923, 7.773, 1.963], [-3.846, -2.221, 1.963], [-5.77, 1.11, 1.963], [-7.693, 4.442, 1.963], [-1.923, 1.11, 4.318], [-3.846, 4.442, 4.318], [-7.693, -2.221, 4.318], [-1.923, 7.773, 4.318], [-3.846, -2.221, 4.318], [-5.77, 1.11, 4.318], [-7.693, 4.442, 4.318], [-7.693, -4.442, 5.104], [-1.923, 5.552, 5.104], [-5.77, -1.11, 5.104], [-7.693, 2.221, 5.104], [-1.923, -1.11, 5.104], [-3.846, 2.221, 5.104], [-5.77, 5.552, 5.104], [-7.721, -4.436, 7.373], [-5.845, -1.057, 7.432], [-5.74, 5.573, 7.474], [-1.888, -1.125, 7.493], [-1.893, 5.521, 7.525], [-7.611, 2.25, 7.501], [-3.799, 2.27, 7.525], [-5.808, -3.304, 8.045], [-9.557, 3.366, 8.157], [-3.883, -0.03, 8.183], [-3.821, 6.641, 8.299], [-7.71, 0.062, 8.365], [-5.703, 3.396, 8.409], [-1.828, 3.287, 8.453], [-5.067, 1.598, 9.848], [-6.466, -3.52, 10.234], [-7.802, 1.126, 10.37], [-7.584, -5.994, 10.404], [-4.037, -0.468, 10.485], [-5.022, 4.051, 10.622], [-3.717, 6.264, 10.635], [-3.241, 2.64, 10.756], [-1.025, 2.812, 10.707], [-1.639, 5.11, 11.205], [-7.001, 4.898, 11.324], [-6.326, -0.153, 11.483], [-6.306, 2.404, 11.492], [-2.063, 0.543, 11.553], [-2.139, 8.132, 11.571], [-4.786, -2.482, 11.645], [-2.602, -1.681, 11.814], [-7.21, -2.258, 12.044], [-8.349, 3.142, 12.135], [-4.272, 1.092, 12.243], [-5.174, 5.919, 12.35], [-8.385, 0.018, 12.554], [-3.873, 3.91, 12.715], [-7.551, -4.738, 12.7], [-2.127, 2.209, 13.134], [-0.899, -0.283, 13.307], [-6.186, 3.861, 13.318], [-5.286, -1.072, 13.352], [-3.088, 7.04, 13.346], [-5.569, -3.766, 13.381], [-1.818, 4.714, 13.415], [-6.464, 1.287, 13.415], [-3.552, -2.57, 14.397], [-3.039, 0.097, 14.413], [-8.831, 1.609, 14.452], [-4.462, 2.436, 14.474], [-8.408, 4.227, 14.528], [-7.887, -3.422, 14.537], [-1.618, 6.339, 14.582], [-4.051, 5.129, 14.588], [-7.375, -0.764, 14.604], [-4.973, 0.508, 14.593], [-5.994, 5.505, 14.603], [-1.881, -1.537, 14.621], [-0.773, 1.283, 14.653], [-6.201, -2.338, 14.698], [-7.177, 2.668, 14.701], [-2.804, 3.524, 14.714], [-2.131, 2.068, 15.784], [-6.107, 3.917, 15.797], [-5.13, -1.086, 15.794], [-0.834, -0.297, 15.796], [-3.052, 7.07, 15.815], [-5.48, -3.78, 15.824], [-6.409, 1.239, 15.825], [-1.77, 4.771, 15.849], [-5.118, 5.998, 16.606], [-4.122, 0.98, 16.578], [-7.526, -4.867, 16.612], [-8.46, 0.177, 16.611], [-2.866, -1.379, 16.56], [-3.812, 3.633, 16.616], [-7.169, -2.204, 16.632], [-8.151, 2.782, 16.608], [-4.774, -2.522, 17.845], [-5.711, 2.474, 17.846], [-1.403, 3.297, 17.85], [-2.369, 8.297, 17.856], [-7.23, 4.759, 17.849], [-6.258, -0.229, 17.85], [-1.939, 0.599, 17.843], [-2.912, 5.612, 17.863], [-4.069, 7.232, 17.83], [-3.1, 2.22, 17.846], [-6.47, -3.619, 17.856], [-7.408, 1.395, 17.856], [-4.28, -0.591, 17.818], [-5.248, 4.414, 17.842], [-8.621, -1.418, 17.846], [-7.656, -6.431, 17.849], [-2.858, -1.355, 19.052], [-3.816, 3.631, 19.078], [-7.191, -2.196, 19.079], [-8.148, 2.8, 19.077], [-5.108, 5.986, 19.073], [-4.144, 0.976, 19.061], [-7.515, -4.856, 19.08], [-8.476, 0.156, 19.074], [-5.481, -3.75, 19.876], [-6.434, 1.251, 19.886], [-2.113, 2.068, 19.892], [-3.076, 7.089, 19.902], [-5.153, -1.097, 19.882], [-6.11, 3.897, 19.882], [-1.787, 4.735, 19.89], [-0.827, -0.269, 19.902], [-3.043, 0.103, 21.11], [-3.974, 5.118, 21.102], [-7.371, -0.712, 21.1], [-8.314, 4.273, 21.112], [-3.563, -2.563, 21.099], [-4.525, 2.394, 21.121], [-7.914, -3.423, 21.118], [-8.853, 1.58, 21.12], [-5.954, 5.494, 21.092], [-5.014, 0.464, 21.126], [-0.674, 1.301, 21.13], [-1.657, 6.309, 21.128], [-6.217, -2.334, 21.092], [-7.148, 2.653, 21.128], [-2.817, 3.48, 21.125], [-1.864, -1.502, 21.136], [-5.167, -1.117, 22.353], [-6.102, 3.928, 22.329], [-1.791, 4.74, 22.363], [-0.835, -0.26, 22.39], [-5.478, -3.725, 22.326], [-6.44, 1.222, 22.355], [-2.121, 2.039, 22.362], [-3.056, 7.111, 22.385]]}, "structure_relaxed_in_r2scan": {"lattice_angstrom": [[-1.923, 9.993, 0.0], [-7.693, -6.662, 0.0], [2.073, 5.124, 39.086]], "species": ["Ni", "Ni", "Ni", "Ni", "Ni", "Ni", "Ni", "Ni", "B", "B", "B", "B", "B", "B", "Ni", "B", "Ni", "Ni", "Ni", "Ni", "Ni", "B", "Ni", "Ni", "Ni", "Ni", "Ni", "Ni", "Ni", "Ni", "Ni", "Ni", "Si", "Si", "Ni", "Ni", "Ni", "Ni", "Ni", "Ni", "Si", "Si", "Si", "Si", "Ni", "Si", "Ni", "Si", "Ni", "Si", "Si", "Si", "Si", "Si", "Si", "Ni", "Si", "Si", "Si", "Si", "Si", "Si", "Si", "Si", "Si", "Si", "Si", "Si", "Si", "Si", "Si", "Si", "Si", "Si", "Si", "Si", "Si", "Si", "Si", "Si", "Si", "Si", "Si", "Si", "Si", "Si", "Si", "Si", "Si", "Si", "Si", "Si", "Si", "Si", "Si", "Si", "Si", "Si", "Si", "Si", "Si", "Si", "Si", "Si", "Si", "Si", "Si", "Si", "Si", "Si", "Si", "Si", "Si", "Si", "Si", "Si", "Si", "Si", "Si", "Si", "Si", "Si", "Si", "Si", "Si", "Si", "Si", "Si", "Si", "Si", "Si", "Si", "Si", "Si", "Si", "Si", "Si", "Si", "Si", "Si", "Ni", "Si", "Ni", "Si", "Si", "Ni", "Si", "Si", "Ni", "Si", "Si", "Si", "Si", "Si", "Si", "Si", "Ni", "Ni", "Ni", "Ni", "Ni", "Ni", "Si", "Si", "Ni", "Ni", "Ni", "Ni", "Ni", "Ni", "Ni", "Ni", "Ni", "Ni", "Ni", "Ni", "Ni", "Ni", "B", "Ni", "Ni", "B", "B", "B", "B", "B", "B", "B", "Ni", "Ni", "Ni", "Ni", "Ni", "Ni", "Ni", "Ni", "Ni", "Ni", "Ni", "Ni", "Ni", "Ni", "Ni", "Ni", "Ni", "Ni", "Ni", "Ni", "Ni", "Ni", "Ni", "Ni", "B", "B", "B", "B", "B", "B", "B", "B", "Ni", "Ni", "Ni", "Ni", "Ni", "Ni", "Ni", "Ni", "Ni", "Ni", "Ni", "Ni", "Ni", "Ni", "Ni", "Ni", "Ni", "Ni", "Ni", "Ni", "Ni", "Ni", "Ni", "Ni", "B", "B", "B", "B", "B", "B", "B", "B", "Ni", "Ni", "Ni", "Ni", "Ni", "Ni", "Ni", "Ni"], "cartesian_positions_angstrom": [[-1.575, -0.642, -15.954], [-5.88, -1.504, -15.957], [-7.145, 0.884, -15.947], [-2.532, 4.322, -15.918], [-6.875, 3.51, -15.901], [-2.839, 1.666, -15.924], [-3.796, 6.65, -15.892], [-6.211, -4.223, -15.881], [-7.286, -0.704, -14.854], [-2.786, 7.926, -14.786], [-5.19, -2.942, -14.808], [-6.108, 2.093, -14.731], [-3.957, 5.096, -14.711], [-1.81, 2.898, -14.716], [-7.81, -2.677, -14.701], [-2.986, 0.044, -14.701], [-1.573, 6.372, -14.655], [-3.469, -1.882, -14.67], [-8.75, 2.282, -14.64], [-0.612, 1.302, -14.635], [-4.94, 0.482, -14.614], [-8.242, 4.253, -14.577], [-4.436, 3.163, -14.559], [-5.882, 5.5, -14.504], [-1.476, -0.751, -13.511], [-2.52, 4.426, -13.474], [-2.834, 1.634, -13.508], [-5.888, -1.531, -13.496], [-6.74, 3.48, -13.45], [-7.115, 0.807, -13.423], [-3.802, 6.692, -13.305], [-6.184, -4.104, -13.349], [-8.178, -1.287, -12.931], [-4.192, -2.992, -12.67], [-9.069, 3.644, -12.656], [-3.744, -0.602, -12.569], [-0.951, 2.928, -12.551], [-4.67, 4.431, -12.334], [-5.151, 1.892, -12.252], [-1.521, 7.588, -11.954], [-5.829, -0.203, -11.655], [-3.164, 2.836, -11.616], [-7.401, 2.357, -11.642], [-2.773, 5.716, -11.516], [-1.664, 0.777, -11.509], [-1.964, -1.615, -11.452], [-6.908, -2.329, -11.353], [-7.147, -4.706, -11.214], [-4.832, 6.425, -10.772], [-3.759, 0.62, -10.643], [-5.957, 4.026, -10.56], [-1.935, 9.511, -10.541], [-7.976, -0.4, -10.48], [-1.224, 3.831, -10.41], [-5.193, -3.726, -10.316], [-3.467, 4.374, -9.854], [-3.973, 6.645, -8.54], [-3.872, 0.061, -8.32], [-5.751, 3.382, -8.276], [-9.588, 3.262, -8.229], [-7.763, 0.024, -8.188], [-1.899, 3.348, -8.199], [-5.745, -3.307, -8.099], [-5.791, 1.152, -7.502], [-3.814, -2.184, -7.468], [-2.057, 7.7, -7.486], [-1.914, 1.096, -7.495], [-3.873, 4.513, -7.454], [-7.685, 4.433, -7.432], [-7.69, -2.188, -7.418], [-7.693, -2.221, -5.104], [-1.923, 7.773, -5.104], [-5.77, 1.11, -5.104], [-7.693, 4.442, -5.104], [-1.923, 1.11, -5.104], [-3.846, 4.442, -5.104], [-3.846, -2.221, -5.104], [-5.77, -1.11, -4.318], [-7.693, 2.221, -4.318], [-3.846, 2.221, -4.318], [-5.77, 5.552, -4.318], [-7.693, -4.442, -4.318], [-1.923, 5.552, -4.318], [-1.923, -1.11, -4.318], [-5.77, -1.11, -1.963], [-7.693, 2.221, -1.963], [-3.846, 2.221, -1.963], [-5.77, 5.552, -1.963], [-7.693, -4.442, -1.963], [-1.923, 5.552, -1.963], [-1.923, -1.11, -1.963], [-3.846, 0.0, -1.178], [-5.77, 3.331, -1.178], [-1.923, 3.331, -1.178], [-3.846, 6.662, -1.178], [-5.77, -3.331, -1.178], [-7.693, 0.0, -1.178], [-1.923, 9.993, -1.178], [-3.846, 0.0, 1.178], [-5.77, 3.331, 1.178], [-1.923, 3.331, 1.178], [-3.846, 6.662, 1.178], [-5.77, -3.331, 1.178], [-7.693, 0.0, 1.178], [-1.923, 9.993, 1.178], [-1.923, 1.11, 1.963], [-3.846, 4.442, 1.963], [-7.693, -2.221, 1.963], [-1.923, 7.773, 1.963], [-3.846, -2.221, 1.963], [-5.77, 1.11, 1.963], [-7.693, 4.442, 1.963], [-1.923, 1.11, 4.318], [-3.846, 4.442, 4.318], [-7.693, -2.221, 4.318], [-1.923, 7.773, 4.318], [-3.846, -2.221, 4.318], [-5.77, 1.11, 4.318], [-7.693, 4.442, 4.318], [-7.693, -4.442, 5.104], [-1.923, 5.552, 5.104], [-5.77, -1.11, 5.104], [-7.693, 2.221, 5.104], [-1.923, -1.11, 5.104], [-3.846, 2.221, 5.104], [-5.77, 5.552, 5.104], [-7.728, -4.408, 7.381], [-5.854, -1.051, 7.424], [-5.743, 5.567, 7.475], [-1.893, -1.102, 7.491], [-1.92, 5.53, 7.492], [-7.616, 2.265, 7.498], [-3.808, 2.292, 7.526], [-5.799, -3.291, 8.066], [-9.557, 3.397, 8.164], [-3.89, -0.011, 8.152], [-3.835, 6.659, 8.283], [-7.747, 0.049, 8.321], [-5.706, 3.394, 8.424], [-1.836, 3.321, 8.463], [-5.021, 1.538, 9.886], [-6.473, -3.504, 10.268], [-7.858, 0.804, 10.43], [-7.597, -5.873, 10.397], [-3.982, -0.49, 10.454], [-5.031, 3.977, 10.666], [-3.689, 6.117, 10.594], [-3.219, 2.602, 10.769], [-1.024, 2.93, 10.746], [-1.398, 5.423, 10.999], [-6.98, 4.903, 11.313], [-6.179, -0.171, 11.519], [-6.415, 2.329, 11.433], [-2.036, 0.486, 11.561], [-2.088, 8.098, 11.614], [-4.717, -2.432, 11.748], [-2.48, -1.812, 11.557], [-7.149, -2.234, 12.098], [-8.385, 3.166, 12.131], [-4.239, 1.076, 12.276], [-5.143, 5.893, 12.345], [-8.338, 0.039, 12.698], [-3.888, 3.829, 12.73], [-7.566, -4.752, 12.733], [-2.121, 2.187, 13.132], [-0.91, -0.301, 13.324], [-6.178, 3.836, 13.261], [-5.325, -1.048, 13.43], [-3.093, 7.068, 13.349], [-5.565, -3.784, 13.376], [-1.821, 4.698, 13.279], [-6.431, 1.288, 13.435], [-3.566, -2.555, 14.374], [-3.026, 0.122, 14.454], [-8.85, 1.617, 14.51], [-4.455, 2.441, 14.51], [-8.389, 4.232, 14.544], [-7.901, -3.414, 14.537], [-1.646, 6.304, 14.545], [-4.014, 5.119, 14.567], [-7.384, -0.76, 14.704], [-4.956, 0.512, 14.648], [-5.974, 5.498, 14.576], [-1.889, -1.533, 14.65], [-0.763, 1.271, 14.657], [-6.214, -2.351, 14.711], [-7.175, 2.66, 14.688], [-2.76, 3.516, 14.678], [-2.107, 2.074, 15.798], [-6.105, 3.916, 15.779], [-5.136, -1.107, 15.838], [-0.846, -0.288, 15.825], [-3.037, 7.071, 15.813], [-5.45, -3.776, 15.827], [-6.404, 1.241, 15.85], [-1.766, 4.771, 15.819], [-5.088, 5.983, 16.593], [-4.099, 0.961, 16.597], [-7.493, -4.878, 16.621], [-8.461, 0.168, 16.645], [-2.868, -1.396, 16.576], [-3.801, 3.623, 16.616], [-7.18, -2.246, 16.659], [-8.151, 2.773, 16.621], [-4.751, -2.55, 17.857], [-5.692, 2.463, 17.85], [-1.398, 3.28, 17.859], [-2.364, 8.281, 17.87], [-7.214, 4.735, 17.852], [-6.27, -0.255, 17.873], [-1.937, 0.588, 17.858], [-2.904, 5.589, 17.861], [-4.062, 7.217, 17.841], [-3.103, 2.216, 17.86], [-6.447, -3.638, 17.881], [-7.399, 1.388, 17.874], [-4.284, -0.605, 17.842], [-5.228, 4.409, 17.833], [-8.612, -1.431, 17.863], [-7.655, -6.44, 17.859], [-2.86, -1.368, 19.064], [-3.819, 3.624, 19.087], [-7.195, -2.224, 19.098], [-8.154, 2.79, 19.088], [-5.094, 5.969, 19.073], [-4.134, 0.962, 19.074], [-7.5, -4.869, 19.089], [-8.47, 0.147, 19.093], [-5.468, -3.758, 19.895], [-6.427, 1.252, 19.894], [-2.106, 2.065, 19.905], [-3.071, 7.084, 19.912], [-5.156, -1.105, 19.898], [-6.119, 3.896, 19.897], [-1.791, 4.731, 19.902], [-0.838, -0.267, 19.916], [-3.037, 0.106, 21.127], [-3.976, 5.119, 21.109], [-7.36, -0.713, 21.105], [-8.322, 4.275, 21.128], [-3.569, -2.564, 21.117], [-4.54, 2.4, 21.126], [-7.921, -3.426, 21.139], [-8.864, 1.589, 21.138], [-5.952, 5.486, 21.109], [-5.013, 0.459, 21.135], [-0.682, 1.293, 21.153], [-1.65, 6.307, 21.13], [-6.215, -2.346, 21.111], [-7.154, 2.651, 21.128], [-2.825, 3.476, 21.13], [-1.868, -1.509, 21.145], [-5.17, -1.119, 22.369], [-6.129, 3.926, 22.348], [-1.809, 4.74, 22.373], [-0.851, -0.271, 22.408], [-5.469, -3.734, 22.349], [-6.434, 1.23, 22.356], [-2.118, 2.053, 22.374], [-3.048, 7.104, 22.393]]}}, {"contact_face": "(010)", "contact_strains_percent": [4.7, -4.0], "area_angstrom2": 89.7, "formula": "B32Ni114Si111", "electron_barrier_eV": 0.66, "hole_barrier_eV": 0.46, "interface_energy_J_per_m2": -0.08, "rough_electron_barriers_at_the_semiconductors_upper_and_lower_faces_from_the_field_in_its_middle_eV": [0.71, 0.61], "k_mesh": [4, 2, 1], "largest_force_eV_per_angstrom": 0.046, "relaxation_settled": true, "thickest_mixed_layer_angstrom": 2.2, "contact_atoms": 146, "contact_atoms_over_3.6_angstrom_from_the_semiconductors": 83, "structure_from_the_learned_potential": {"lattice_angstrom": [[0.0, 6.662, 0.0], [-13.463, -3.331, 0.0], [-3.677, 1.56, 38.641]], "species": ["Ni", "Ni", "Ni", "Ni", "Ni", "Ni", "Ni", "Ni", "B", "B", "B", "B", "B", "B", "Ni", "Ni", "B", "Ni", "Ni", "Ni", "Ni", "Ni", "B", "Ni", "Ni", "Ni", "Ni", "Ni", "Ni", "Ni", "Ni", "Ni", "Si", "Si", "Si", "Ni", "Ni", "Ni", "Ni", "Si", "Si", "Si", "Ni", "Ni", "Si", "Ni", "Si", "Ni", "Ni", "Ni", "Si", "Si", "Si", "Si", "Si", "Si", "Si", "Si", "Si", "Si", "Si", "Si", "Si", "Si", "Si", "Si", "Si", "Si", "Si", "Si", "Si", "Si", "Si", "Si", "Si", "Si", "Si", "Si", "Si", "Si", "Si", "Si", "Si", "Si", "Si", "Si", "Si", "Si", "Si", "Si", "Si", "Si", "Si", "Si", "Si", "Si", "Si", "Si", "Si", "Si", "Si", "Si", "Si", "Si", "Si", "Si", "Si", "Si", "Si", "Si", "Si", "Si", "Si", "Si", "Si", "Si", "Si", "Si", "Si", "Si", "Si", "Si", "Si", "Si", "Si", "Si", "Si", "Si", "Si", "Si", "Si", "Si", "Si", "Si", "Si", "Si", "Si", "Si", "Si", "Si", "Si", "Ni", "Si", "Ni", "Si", "Ni", "Si", "Si", "Ni", "Si", "Ni", "Si", "Si", "Si", "Ni", "Ni", "Si", "Ni", "Si", "Si", "Si", "Ni", "Ni", "Ni", "Ni", "Ni", "Ni", "Ni", "Ni", "Ni", "Ni", "Ni", "Ni", "Ni", "Ni", "B", "B", "Ni", "Ni", "B", "B", "B", "B", "B", "B", "Ni", "Ni", "Ni", "Ni", "Ni", "Ni", "Ni", "Ni", "Ni", "Ni", "Ni", "Ni", "Ni", "Ni", "Ni", "Ni", "Ni", "Ni", "Ni", "Ni", "Ni", "Ni", "Ni", "Ni", "B", "B", "B", "B", "B", "B", "B", "B", "Ni", "Ni", "Ni", "Ni", "Ni", "Ni", "Ni", "Ni", "Ni", "Ni", "Ni", "Ni", "Ni", "Ni", "Ni", "Ni", "Ni", "Ni", "Ni", "Ni", "Ni", "Ni", "Ni", "Ni", "B", "B", "B", "B", "B", "B", "B", "B", "Ni", "Ni", "Ni", "Ni", "Ni", "Ni", "Ni", "Ni"], "cartesian_positions_angstrom": [[-7.301, -1.656, -16.036], [-11.579, -1.605, -16.008], [-4.866, 3.389, -16.019], [-0.594, 3.391, -16.011], [-1.547, 5.921, -16.014], [-8.271, 0.969, -15.983], [-3.911, 0.809, -15.999], [-10.647, 2.539, -15.912], [-12.409, -0.175, -14.919], [-5.724, 4.724, -14.902], [-5.154, 1.858, -14.891], [-8.536, -0.638, -14.88], [-2.262, 0.751, -14.89], [-1.822, 4.371, -14.783], [-0.292, 1.189, -14.788], [-10.358, 0.378, -14.75], [-11.93, 3.552, -14.754], [-3.7, 5.243, -14.748], [-7.018, 2.808, -14.741], [-6.152, 0.133, -14.736], [-12.896, 1.834, -14.705], [-9.451, 4.309, -14.67], [-9.035, 2.295, -14.634], [-2.798, 2.663, -14.68], [-1.672, 6.002, -13.589], [-11.521, -1.483, -13.583], [-0.54, 3.299, -13.573], [-7.31, -1.685, -13.571], [-3.928, 0.834, -13.526], [-8.273, 0.738, -13.484], [-4.94, 3.331, -13.404], [-10.647, 2.638, -13.375], [-5.178, -1.034, -13.003], [-11.74, 0.7, -12.927], [-6.287, 1.552, -12.89], [-13.008, 3.411, -12.77], [-8.202, 2.993, -12.421], [-2.67, 4.052, -12.393], [-1.732, 1.391, -12.058], [-0.503, 4.845, -11.874], [-3.038, -0.457, -11.735], [-3.852, 2.253, -11.627], [-9.589, 1.081, -11.572], [-9.182, -1.405, -11.564], [-11.307, -2.354, -11.54], [-12.97, -0.732, -11.452], [-6.977, 4.587, -11.356], [-11.832, 2.049, -11.054], [-4.764, 4.646, -11.024], [-5.961, 2.303, -10.755], [-7.689, 0.322, -10.623], [-0.155, 0.503, -10.603], [-1.612, 3.101, -10.577], [-9.564, 3.058, -10.568], [-10.999, -0.138, -10.415], [-4.867, 0.264, -10.278], [-5.774, 3.302, -8.534], [-0.007, 0.028, -8.292], [-1.914, 3.331, -8.26], [-7.677, 0.028, -8.245], [-9.557, 3.311, -8.228], [-11.454, -0.019, -8.15], [-3.933, 0.02, -8.147], [-3.9, 4.408, -7.528], [-7.621, 4.441, -7.512], [-13.438, 1.114, -7.505], [-11.512, -2.256, -7.458], [-1.944, 1.111, -7.463], [-5.807, 1.187, -7.414], [-9.565, 1.117, -7.408], [-7.693, 4.442, -5.104], [-3.846, 4.442, -5.104], [-5.77, 1.11, -5.104], [0.0, 4.442, -5.104], [-1.923, 1.11, -5.104], [-9.616, 1.11, -5.104], [-11.539, -2.221, -5.104], [-5.77, -1.11, -4.318], [-1.923, 5.552, -4.318], [-3.846, 2.221, -4.318], [-11.539, 2.221, -4.318], [0.0, 2.221, -4.318], [-7.693, 2.221, -4.318], [-9.616, -1.11, -4.318], [-5.77, -1.11, -1.963], [-1.923, 5.552, -1.963], [-3.846, 2.221, -1.963], [-11.539, 2.221, -1.963], [0.0, 2.221, -1.963], [-7.693, 2.221, -1.963], [-9.616, -1.11, -1.963], [-3.846, 0.0, -1.178], [0.0, 6.662, -1.178], [-1.923, 3.331, -1.178], [-9.616, 3.331, -1.178], [-11.539, 0.0, -1.178], [-5.77, 3.331, -1.178], [-7.693, 0.0, -1.178], [-3.846, 0.0, 1.178], [0.0, 6.662, 1.178], [-1.923, 3.331, 1.178], [-9.616, 3.331, 1.178], [-11.539, 0.0, 1.178], [-5.77, 3.331, 1.178], [-7.693, 0.0, 1.178], [-1.923, 1.11, 1.963], [-11.539, -2.221, 1.963], [0.0, 4.442, 1.963], [-7.693, 4.442, 1.963], [-9.616, 1.11, 1.963], [-3.846, 4.442, 1.963], [-5.77, 1.11, 1.963], [-1.923, 1.11, 4.318], [-11.539, -2.221, 4.318], [0.0, 4.442, 4.318], [-7.693, 4.442, 4.318], [-9.616, 1.11, 4.318], [-3.846, 4.442, 4.318], [-5.77, 1.11, 4.318], [0.0, 2.221, 5.104], [-9.616, -1.11, 5.104], [-11.539, 2.221, 5.104], [-5.77, -1.11, 5.104], [-7.693, 2.221, 5.104], [-1.923, 5.552, 5.104], [-3.846, 2.221, 5.104], [-7.643, 2.176, 7.406], [-0.073, 2.278, 7.396], [-11.534, 2.235, 7.442], [-9.658, -1.035, 7.463], [-3.845, 2.16, 7.493], [-1.948, 5.496, 7.557], [-9.553, 3.369, 7.993], [-13.454, -3.276, 8.089], [-5.733, -1.149, 7.617], [-11.646, 0.031, 8.24], [-7.716, 0.006, 8.308], [-5.784, 3.223, 8.37], [-1.969, 3.256, 8.434], [-3.766, -0.005, 8.539], [-9.055, 3.421, 10.224], [-2.689, 4.638, 10.207], [-13.108, -2.658, 10.3], [-5.216, -0.528, 10.328], [-12.416, -0.117, 10.486], [-5.92, 2.075, 10.467], [-6.495, 4.255, 10.728], [-7.465, 0.142, 10.696], [-1.209, 2.524, 10.726], [-3.645, 2.63, 10.817], [-2.934, 0.384, 10.806], [-0.646, 5.025, 11.016], [-10.015, 1.48, 11.096], [-10.865, -2.16, 11.211], [-12.037, 2.444, 11.78], [-8.478, -1.737, 11.801], [-4.071, 4.937, 12.026], [-10.985, -0.159, 12.125], [-7.515, 2.402, 12.149], [-4.993, 0.816, 12.154], [-1.036, 0.769, 12.275], [-6.262, -1.052, 12.68], [-5.338, 3.098, 12.693], [-13.326, 0.484, 12.762], [-8.668, 0.554, 12.714], [-2.02, 5.426, 12.788], [-9.742, 3.035, 12.787], [-3.033, 1.704, 12.875], [-12.329, -2.024, 12.927], [-7.514, 3.802, 13.975], [-4.121, -0.313, 13.992], [-6.607, 1.179, 13.99], [-10.045, -1.423, 13.991], [-10.913, 1.326, 14.029], [-13.479, 2.762, 14.045], [-8.059, -0.939, 14.002], [-11.87, -0.419, 14.075], [-3.364, 3.733, 14.103], [-0.883, 2.113, 14.134], [-5.176, 4.64, 14.175], [-11.469, 3.243, 14.125], [-1.313, 4.104, 14.201], [-8.53, 2.082, 14.184], [-1.913, 0.391, 14.22], [-4.638, 1.718, 14.21], [-6.465, -0.985, 15.22], [-8.779, 0.474, 15.218], [-13.109, 0.582, 15.268], [-5.496, 3.081, 15.302], [-9.811, 3.126, 15.277], [-3.062, 1.49, 15.349], [-2.113, 5.509, 15.349], [-12.196, -1.962, 15.333], [-1.805, 3.31, 16.15], [-11.946, 2.47, 16.101], [-5.22, 0.842, 16.108], [-8.568, -1.717, 16.081], [-0.893, 0.717, 16.156], [-10.936, -0.117, 16.076], [-4.299, 4.961, 16.128], [-7.629, 2.393, 16.09], [-0.58, 5.212, 17.35], [-10.685, -2.272, 17.338], [-3.953, 2.773, 17.347], [-7.338, 0.232, 17.316], [-13.21, -0.796, 17.353], [-9.848, 1.683, 17.31], [-3.133, 0.051, 17.365], [-6.509, 4.23, 17.318], [-2.141, 1.756, 17.382], [-12.208, 0.906, 17.315], [-5.523, -0.717, 17.36], [-8.876, 3.404, 17.328], [-12.696, -2.773, 17.35], [-9.328, -0.289, 17.315], [-2.618, 4.736, 17.35], [-5.961, 2.272, 17.327], [-0.871, 0.728, 18.584], [-10.974, -0.108, 18.547], [-4.25, 4.918, 18.572], [-7.604, 2.395, 18.54], [-1.834, 3.325, 18.589], [-11.927, 2.464, 18.562], [-5.212, 0.844, 18.563], [-8.572, -1.694, 18.554], [-12.185, -1.972, 19.377], [-8.825, 0.534, 19.355], [-2.097, 5.545, 19.388], [-5.465, 3.062, 19.366], [-13.148, 0.625, 19.39], [-9.784, 3.104, 19.369], [-3.05, 1.467, 19.39], [-6.428, -1.029, 19.37], [-13.436, 2.796, 20.624], [-10.076, -1.401, 20.591], [-3.342, 3.625, 20.614], [-6.699, 1.132, 20.585], [-0.801, 2.146, 20.613], [-10.909, 1.315, 20.59], [-4.181, -0.326, 20.594], [-7.536, 3.798, 20.582], [-11.892, -0.404, 20.591], [-8.524, 2.085, 20.585], [-1.792, 0.442, 20.617], [-5.16, 4.622, 20.593], [-1.329, 4.119, 20.608], [-11.423, 3.291, 20.625], [-4.688, 1.648, 20.606], [-8.077, -0.905, 20.576], [-13.139, 0.626, 21.839], [-9.769, 3.089, 21.823], [-3.044, 1.439, 21.844], [-6.438, -1.039, 21.814], [-12.211, -1.936, 21.84], [-8.815, 0.516, 21.812], [-2.083, 5.542, 21.845], [-5.46, 3.065, 21.823]]}, "structure_relaxed_in_r2scan": {"lattice_angstrom": [[0.0, 6.662, 0.0], [-13.463, -3.331, 0.0], [-3.692, 1.562, 38.663]], "species": ["Ni", "Ni", "Ni", "Ni", "Ni", "Ni", "Ni", "Ni", "B", "B", "B", "B", "B", "B", "Ni", "Ni", "B", "Ni", "Ni", "Ni", "Ni", "Ni", "B", "Ni", "Ni", "Ni", "Ni", "Ni", "Ni", "Ni", "Ni", "Ni", "Si", "Si", "Si", "Ni", "Ni", "Ni", "Ni", "Si", "Si", "Si", "Ni", "Ni", "Si", "Ni", "Si", "Ni", "Ni", "Ni", "Si", "Si", "Si", "Si", "Si", "Si", "Si", "Si", "Si", "Si", "Si", "Si", "Si", "Si", "Si", "Si", "Si", "Si", "Si", "Si", "Si", "Si", "Si", "Si", "Si", "Si", "Si", "Si", "Si", "Si", "Si", "Si", "Si", "Si", "Si", "Si", "Si", "Si", "Si", "Si", "Si", "Si", "Si", "Si", "Si", "Si", "Si", "Si", "Si", "Si", "Si", "Si", "Si", "Si", "Si", "Si", "Si", "Si", "Si", "Si", "Si", "Si", "Si", "Si", "Si", "Si", "Si", "Si", "Si", "Si", "Si", "Si", "Si", "Si", "Si", "Si", "Si", "Si", "Si", "Si", "Si", "Si", "Si", "Si", "Si", "Si", "Si", "Si", "Si", "Si", "Si", "Ni", "Si", "Ni", "Si", "Ni", "Si", "Si", "Ni", "Si", "Ni", "Si", "Si", "Si", "Ni", "Ni", "Si", "Ni", "Si", "Si", "Si", "Ni", "Ni", "Ni", "Ni", "Ni", "Ni", "Ni", "Ni", "Ni", "Ni", "Ni", "Ni", "Ni", "Ni", "B", "B", "Ni", "Ni", "B", "B", "B", "B", "B", "B", "Ni", "Ni", "Ni", "Ni", "Ni", "Ni", "Ni", "Ni", "Ni", "Ni", "Ni", "Ni", "Ni", "Ni", "Ni", "Ni", "Ni", "Ni", "Ni", "Ni", "Ni", "Ni", "Ni", "Ni", "B", "B", "B", "B", "B", "B", "B", "B", "Ni", "Ni", "Ni", "Ni", "Ni", "Ni", "Ni", "Ni", "Ni", "Ni", "Ni", "Ni", "Ni", "Ni", "Ni", "Ni", "Ni", "Ni", "Ni", "Ni", "Ni", "Ni", "Ni", "Ni", "B", "B", "B", "B", "B", "B", "B", "B", "Ni", "Ni", "Ni", "Ni", "Ni", "Ni", "Ni", "Ni"], "cartesian_positions_angstrom": [[-7.296, -1.661, -16.042], [-11.574, -1.599, -16.01], [-4.879, 3.397, -16.036], [-0.591, 3.398, -16.026], [-1.552, 5.925, -16.02], [-8.253, 0.964, -16.006], [-3.901, 0.803, -16.018], [-10.652, 2.543, -15.931], [-12.411, -0.178, -14.927], [-5.733, 4.713, -14.893], [-5.123, 1.873, -14.893], [-8.542, -0.632, -14.89], [-2.251, 0.769, -14.891], [-1.83, 4.373, -14.789], [-0.286, 1.202, -14.795], [-10.352, 0.4, -14.766], [-11.913, 3.557, -14.746], [-3.714, 5.248, -14.761], [-7.007, 2.809, -14.766], [-6.138, 0.14, -14.767], [-12.9, 1.846, -14.715], [-9.457, 4.312, -14.698], [-9.036, 2.293, -14.67], [-2.828, 2.674, -14.73], [-1.664, 6.001, -13.599], [-11.518, -1.469, -13.574], [-0.557, 3.295, -13.591], [-7.314, -1.671, -13.57], [-3.914, 0.84, -13.521], [-8.251, 0.765, -13.51], [-4.94, 3.344, -13.37], [-10.614, 2.648, -13.372], [-5.192, -1.015, -13.019], [-11.743, 0.72, -12.963], [-6.27, 1.568, -12.929], [-12.986, 3.397, -12.763], [-8.176, 2.985, -12.421], [-2.639, 4.043, -12.39], [-1.71, 1.395, -12.076], [-0.486, 4.825, -11.909], [-3.047, -0.445, -11.768], [-3.825, 2.232, -11.615], [-9.571, 1.068, -11.583], [-9.152, -1.448, -11.456], [-11.29, -2.357, -11.536], [-12.942, -0.703, -11.454], [-6.955, 4.567, -11.34], [-11.827, 2.03, -11.071], [-4.75, 4.676, -11.04], [-5.942, 2.332, -10.777], [-7.714, 0.302, -10.579], [-0.124, 0.547, -10.6], [-1.59, 3.082, -10.57], [-9.577, 3.03, -10.553], [-10.969, -0.152, -10.405], [-4.845, 0.274, -10.297], [-5.791, 3.28, -8.529], [-0.031, 0.039, -8.289], [-1.927, 3.336, -8.261], [-7.692, 0.02, -8.212], [-9.569, 3.307, -8.22], [-11.47, -0.02, -8.148], [-3.956, 0.011, -8.133], [-3.92, 4.396, -7.529], [-7.629, 4.425, -7.507], [-13.449, 1.116, -7.506], [-11.525, -2.259, -7.457], [-1.964, 1.113, -7.464], [-5.826, 1.18, -7.403], [-9.582, 1.114, -7.399], [-7.693, 4.442, -5.104], [-3.846, 4.442, -5.104], [-5.77, 1.11, -5.104], [0.0, 4.442, -5.104], [-1.923, 1.11, -5.104], [-9.616, 1.11, -5.104], [-11.539, -2.221, -5.104], [-5.77, -1.11, -4.318], [-1.923, 5.552, -4.318], [-3.846, 2.221, -4.318], [-11.539, 2.221, -4.318], [0.0, 2.221, -4.318], [-7.693, 2.221, -4.318], [-9.616, -1.11, -4.318], [-5.77, -1.11, -1.963], [-1.923, 5.552, -1.963], [-3.846, 2.221, -1.963], [-11.539, 2.221, -1.963], [0.0, 2.221, -1.963], [-7.693, 2.221, -1.963], [-9.616, -1.11, -1.963], [-3.846, 0.0, -1.178], [0.0, 6.662, -1.178], [-1.923, 3.331, -1.178], [-9.616, 3.331, -1.178], [-11.539, 0.0, -1.178], [-5.77, 3.331, -1.178], [-7.693, 0.0, -1.178], [-3.846, 0.0, 1.178], [0.0, 6.662, 1.178], [-1.923, 3.331, 1.178], [-9.616, 3.331, 1.178], [-11.539, 0.0, 1.178], [-5.77, 3.331, 1.178], [-7.693, 0.0, 1.178], [-1.923, 1.11, 1.963], [-11.539, -2.221, 1.963], [0.0, 4.442, 1.963], [-7.693, 4.442, 1.963], [-9.616, 1.11, 1.963], [-3.846, 4.442, 1.963], [-5.77, 1.11, 1.963], [-1.923, 1.11, 4.318], [-11.539, -2.221, 4.318], [0.0, 4.442, 4.318], [-7.693, 4.442, 4.318], [-9.616, 1.11, 4.318], [-3.846, 4.442, 4.318], [-5.77, 1.11, 4.318], [0.0, 2.221, 5.104], [-9.616, -1.11, 5.104], [-11.539, 2.221, 5.104], [-5.77, -1.11, 5.104], [-7.693, 2.221, 5.104], [-1.923, 5.552, 5.104], [-3.846, 2.221, 5.104], [-7.643, 2.17, 7.41], [-0.085, 2.268, 7.394], [-11.538, 2.228, 7.446], [-9.667, -1.044, 7.457], [-3.842, 2.139, 7.484], [-1.948, 5.483, 7.529], [-9.559, 3.361, 8.008], [-13.464, -3.293, 8.075], [-5.734, -1.165, 7.614], [-11.655, 0.016, 8.236], [-7.726, -0.015, 8.303], [-5.772, 3.198, 8.355], [-1.975, 3.254, 8.423], [-3.748, -0.02, 8.528], [-9.054, 3.456, 10.245], [-2.708, 4.634, 10.234], [-13.114, -2.666, 10.287], [-5.207, -0.512, 10.344], [-12.426, -0.202, 10.47], [-5.906, 2.115, 10.47], [-6.495, 4.279, 10.734], [-7.454, 0.164, 10.681], [-1.231, 2.546, 10.705], [-3.658, 2.636, 10.802], [-2.929, 0.397, 10.799], [-0.673, 5.023, 11.024], [-10.024, 1.474, 11.071], [-10.873, -2.142, 11.234], [-12.056, 2.452, 11.812], [-8.438, -1.73, 11.826], [-4.068, 4.915, 12.045], [-11.016, -0.128, 12.138], [-7.488, 2.378, 12.162], [-4.99, 0.838, 12.164], [-1.024, 0.774, 12.274], [-6.238, -1.047, 12.678], [-5.345, 3.102, 12.713], [-13.348, 0.465, 12.748], [-8.667, 0.546, 12.687], [-2.022, 5.422, 12.8], [-9.71, 3.009, 12.735], [-3.013, 1.727, 12.852], [-12.342, -2.018, 12.931], [-7.514, 3.799, 13.988], [-4.124, -0.303, 13.989], [-6.596, 1.167, 13.996], [-10.044, -1.451, 13.972], [-10.877, 1.322, 14.047], [-13.476, 2.743, 14.061], [-8.058, -0.944, 13.984], [-11.855, -0.416, 14.089], [-3.364, 3.731, 14.11], [-0.872, 2.104, 14.152], [-5.183, 4.641, 14.188], [-11.461, 3.242, 14.104], [-1.316, 4.098, 14.199], [-8.531, 2.073, 14.18], [-1.911, 0.384, 14.215], [-4.629, 1.729, 14.213], [-6.47, -0.979, 15.239], [-8.772, 0.464, 15.212], [-13.103, 0.588, 15.262], [-5.488, 3.079, 15.318], [-9.804, 3.134, 15.268], [-3.052, 1.498, 15.348], [-2.119, 5.51, 15.35], [-12.19, -1.97, 15.331], [-1.803, 3.322, 16.156], [-11.942, 2.475, 16.106], [-5.215, 0.846, 16.119], [-8.582, -1.711, 16.087], [-0.894, 0.716, 16.159], [-10.944, -0.118, 16.077], [-4.307, 4.972, 16.134], [-7.64, 2.391, 16.098], [-0.586, 5.224, 17.351], [-10.699, -2.26, 17.34], [-3.957, 2.786, 17.349], [-7.349, 0.25, 17.322], [-13.216, -0.789, 17.357], [-9.854, 1.686, 17.303], [-3.136, 0.066, 17.366], [-6.52, 4.236, 17.312], [-2.133, 1.766, 17.384], [-12.206, 0.912, 17.316], [-5.532, -0.71, 17.367], [-8.88, 3.41, 17.334], [-12.704, -2.769, 17.353], [-9.336, -0.287, 17.316], [-2.628, 4.741, 17.356], [-5.969, 2.274, 17.331], [-0.876, 0.735, 18.591], [-10.975, -0.103, 18.551], [-4.255, 4.929, 18.579], [-7.606, 2.409, 18.547], [-1.842, 3.332, 18.594], [-11.941, 2.469, 18.562], [-5.222, 0.846, 18.572], [-8.587, -1.69, 18.556], [-12.179, -1.969, 19.381], [-8.819, 0.537, 19.36], [-2.088, 5.548, 19.397], [-5.454, 3.064, 19.376], [-13.142, 0.621, 19.399], [-9.786, 3.098, 19.368], [-3.049, 1.471, 19.398], [-6.431, -1.036, 19.372], [-13.432, 2.787, 20.638], [-10.077, -1.41, 20.598], [-3.33, 3.626, 20.624], [-6.694, 1.122, 20.589], [-0.805, 2.145, 20.62], [-10.909, 1.311, 20.596], [-4.174, -0.324, 20.605], [-7.534, 3.795, 20.594], [-11.895, -0.409, 20.6], [-8.524, 2.082, 20.587], [-1.8, 0.441, 20.629], [-5.16, 4.623, 20.598], [-1.32, 4.128, 20.613], [-11.418, 3.293, 20.624], [-4.683, 1.652, 20.609], [-8.075, -0.902, 20.577], [-13.141, 0.62, 21.847], [-9.766, 3.088, 21.821], [-3.051, 1.451, 21.856], [-6.443, -1.041, 21.818], [-12.213, -1.943, 21.845], [-8.822, 0.515, 21.81], [-2.084, 5.544, 21.857], [-5.452, 3.065, 21.83]]}}], "notes_on_the_results": {"notes": ["in all of its cells the two crystals have mixed, so the interface isn't abrupt: the barrier there is that of the mixed layer found, and not of the contact's own crystal and face, and the interface energy includes the heat of that reaction, as far as this thin cell and short search let it go", "the search could add or remove atoms at the chemical potentials given, as if from a reservoir, and the interface energy includes what that gained; had the two crystals been their only source, with pure elements left over, the same cells would give 0.18 J/m², or less if those elements reacted in turn"]}, "run_times": ["structure search with the learned potential PET-MAD, 3 runs (257 to 285 atoms): 1,238 to 2,458 s each on 16 vCPUs (AMD EPYC, Intel Xeon).", "r²SCAN relaxation in our DFT code, 2 runs (257 to 260 atoms): 347 to 553 s each on 16 vCPUs (Intel Xeon).", "r²SCAN single point in our DFT code (260 atoms): 1,281 s on 60 vCPUs (AMD EPYC).", "r²SCAN single point in our DFT code (257 atoms): 184 s on 60 vCPUs (AMD EPYC)."]}